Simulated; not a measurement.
{"formula": "YFeRuSi2", "space_group": "I-4m2", "property": "altermagnetism and spin splitting", "method": {"name": "r²SCAN", "program": "dft", "known_error": "Its classing of a given order agreed with a second analysis for all 137 antiferromagnets in our tests, so it is as sure as the calculated order and structure."}, "notes": ["These values belong to the calculated collinear order, which may well not be the real one, and another order would have others.", "In the calculated order, spins are opposed in half of the Fe–Fe pairs at 3.96 Å and in all at 5.60 Å. The real crystal's pattern can be another.", "The remaining notes are on the crystal's structure and ground state.", "r²SCAN puts the magnetic metals Cr, Fe and Co too low in energy beside many of their compounds, so one that has been made can seem unstable, most of all where that element is among its competing phases.", "r²SCAN can give a metal moments that are too large, or that the real one lacks, and can choose the wrong order."], "caution": "The crystal's structure or ground state is in some doubt; see the notes after the results.", "values": {"is_altermagnet": false, "largest_spin_moment_within_a_sphere_μB": 2.41}, "structure": {"cell": {"a": 3.959, "c": 10.183}, "sites": [["Y", "2a", 0, 0, 0], ["Fe", "2c", 0, 0.5, 0.25], ["Ru", "2d", 0, 0.5, 0.75], ["Si", "4e", 0, 0, 0.3792]], "relaxed_in": "r²SCAN", "starting_structure": "a calculated one from the Alexandria database"}, "ground_state": {"method": "r²SCAN", "program": "dft", "energy_above_hull_meV_per_atom": 27, "magnetic_order": "antiferromagnetic"}, "notes_on_the_results": {"notes": ["It isn't an altermagnet, since a translation takes one spin's atoms to the other's, which makes the two spins' bands the same at every k-point. None of the orders that were searched is one.", "The remaining notes are on the crystal's structure and ground state.", "In its magnetic order, a distortion strains the crystal by up to 0.5% and shifts atoms by up to 0.02 Å, which is averaged out in the structure that is given."]}}